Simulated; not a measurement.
{"formula": "PaGeSe", "space_group": "I4/mmm", "property": "altermagnetism and spin splitting", "method": {"name": "r²SCAN", "program": "dft", "known_error": "Its classing of a given order agreed with a second analysis for all 137 antiferromagnets in our tests, so it is as sure as the calculated order and structure."}, "notes": ["The values leave out spin–orbit coupling.", "The remaining notes are on the crystal's structure and ground state.", "Few compounds of Pa have been made, so a missing competing phase is likelier than usual.", "A partly filled 5f shell has several states in r²SCAN, and a calculation can end in one that is up to 0.1 eV per atom above the lowest, with another gap and another ranking of the magnetic orders. In our tests, r²SCAN's volumes for metals with moments on uranium, plutonium or americium ran from 6% too small to 15% too large.", "DFT can miss strong correlation in the 5f bands of protactinium, so the real states at the Fermi level may be quite different."], "caution": "The crystal's structure or ground state is in some doubt; see the notes after the results.", "structure": {"cell": {"a": 3.985, "c": 16.716}, "sites": [["Pa", "4e", 0, 0, 0.1313], ["Ge", "4c", 0, 0.5, 0], ["Se", "4e", 0, 0, 0.3145]], "relaxed_in": "r²SCAN", "starting_structure": "a calculated one from the Open Quantum Materials Database"}, "values": {"is_altermagnet": false, "largest_spin_moment_within_a_sphere_μB": 0.34}, "ground_state": {"method": "r²SCAN", "program": "dft", "energy_above_hull_meV_per_atom": 0, "magnetic_order": "antiferromagnetic", "kind_of_order_is_decided_in_this_method": false}, "notes_on_the_results": {"notes": ["In the calculated order, spins are opposed in half of the Pa–Pa pairs at 3.99 Å and in none at 4.39 Å. The real crystal's pattern can be another.", "It isn't an altermagnet, since a translation takes one spin's atoms to the other's, which makes the two spins' bands the same at every k-point. None of the orders that were searched is one.", "The remaining notes are on the crystal's structure and ground state.", "The moments on protactinium are the spins alone, without the orbital moment, which opposes the spin and is usually as large or larger. The real moments on protactinium, and their order, may be quite different, and in many such metals they vanish.", "The magnetic order is undecided, since the lowest states are too close to rank with confidence. DFT often gives a metal weak moments that the real one lacks, so this one's may not be real.", "Spin–orbit coupling takes the ground state's density of states at the Fermi level from 0.79 to 1.05 per eV per atom. So large a change may come from a sharp peak, and is then unreliable.", "Spin–orbit coupling takes the ground state's largest spin moment from 0.31 to 0.14 μB."]}}